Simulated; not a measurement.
{"formula": "KScVCl6", "space_group": "P-31c", "property": "effective masses", "method": {"name": "r²SCAN+U+rVV10 without spin–orbit coupling or phonons, as the bare bands' conductivity masses, averaged over each edge's carriers at 300 K", "program": "The DFT code and BoltzTraP2 26.3.1"}, "notes": ["A carrier's mass is the harmonic mean over directions.", "The distance to the next band is the least at one k-point, among the states within 0.1 eV of the edge.", "A density-of-states mass is that of one band with both spins which would hold as many carriers.", "The moments are held in their order, which a real crystal may have lost at 300 K. Another order, even of nearly the same energy, can halve or double a heavy mass.", "Values are capped at 50 mₑ. A heavier mass is only rough, and the interpolation's noise can make it far too light.", "These masses can depend strongly on the U, and with the same U two codes differed by a quarter in one of our tests. Real carriers in such a crystal may hop as small polarons, which are left out.", "Coordinates of k are in the reciprocal axes of the conventional cell.", "The remaining notes are on the crystal's structure and ground state.", "In our tests on five chlorides and bromides, the gap in r²SCAN with a U was up to 1.5 eV too narrow.", "r²SCAN+U+rVV10 can choose the wrong magnetic order, or give one to a crystal that really has none."], "caution": "Some of these results are doubtful; see the notes after them.", "values": {"electron_mass_mₑ": 29, "electron_masses_by_direction_mₑ": {"in the ab plane": 22, "along c": "over 50"}, "electron_density_of_states_mass_mₑ": 20, "effective_density_of_conduction_states_at_300_K_per_cm3": 2.2e+21, "conduction_bottom_at": "near k = (0.29, 0.29, 0.44)", "distance_to_the_next_conduction_band_of_its_spin_eV": 0.0, "distance_to_the_conduction_bottom_of_the_other_spin_eV": 0.0, "hole_mass_mₑ": "over 50", "hole_masses_by_direction_mₑ": {"in the ab plane": 41, "along c": "over 50"}, "hole_density_of_states_mass_mₑ": 22, "effective_density_of_valence_states_at_300_K_per_cm3": 2.6e+21, "valence_top_at": "M", "distance_to_the_next_valence_band_of_its_spin_eV": 0.0, "distance_to_the_valence_top_of_the_other_spin_eV": 2.39}, "structure": {"cell": {"a": 6.425, "c": 13.624}, "sites": [["K", "2b", 0, 0, 0], ["Sc", "2c", "1/3", "2/3", 0.25], ["V", "2d", "2/3", "1/3", 0.25], ["Cl", "12i", -0.0003, 0.3653, 0.6455]], "relaxed_in": "r²SCAN+U+rVV10 (U = 1 eV on V)", "starting_structure": "a calculated one from the Alexandria database"}, "ground_state": {"method": "r²SCAN+U+rVV10", "program": "dft", "energy_above_hull_meV_per_atom": 6, "magnetic_order": "ferromagnetic", "kind_of_order_is_decided_in_this_method": false}, "notes_on_the_results": {"notes": ["Electrons, whose edge lies at a point near k = (0.29, 0.29, 0.44): 21.6 mₑ in the ab plane and 82 along c, with a harmonic mean of 28.7. Their density-of-states mass, that of one band with both spins which would hold as many carriers as all their valleys do, is 19.8 mₑ. At the edge's own wavevector, the next band of its spin lies 0.01 eV higher. Among the states within 0.1 eV of the edge, that vertical distance falls to zero. The other spin's edge lies at about the same level.", "Holes, whose edge lies at M: 41.1 mₑ in the ab plane and 120 along c, with a harmonic mean of 53. Their density-of-states mass, that of one band with both spins which would hold as many carriers as all their valleys do, is 21.9 mₑ. At the edge's own wavevector, the next band of its spin lies 0.02 eV lower. Among the states within 0.1 eV of the edge, that vertical distance falls to zero. The other spin's edge lies about 2.39 eV lower.", "A check of the slopes at some points suggests that the interpolation makes the electrons about 9% too heavy.", "A check of the slopes at some points suggests that the interpolation makes the holes about 10% too heavy.", "The remaining notes are on the crystal's structure and ground state.", "The magnetic order is undecided, since the lowest states are too close to rank with confidence."], "on_the_method": {"known_error": "We have no test on magnets or on bands as narrow as its electrons' and holes', whose masses depend strongly on the functional and the U, and whose real carriers often hop as small polarons."}}, "run_times": {"this_property": ["r²SCAN+U+rVV10 single point with band energies, 5 runs (18 atoms, 108 k-points, spin-polarised): from 7 s (bands at 2 k-points) to 2.3 min (bands at 320 k-points) on 16 vCPUs, summing to 4.4 min.", "BoltzTraP2, band interpolation and Boltzmann transport (18 atoms, 18 bands, 56 irreducible k-points): 4 s on 4 vCPUs (AMD EPYC).", "Together these used 71 vCPU-minutes."]}}